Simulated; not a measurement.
{"formula": "Nb2Rh9Cu", "space_group": "P4/mmm", "property": "optical response and colour of a metal", "method": {"name": "r²SCAN", "program": "dft", "known_error": "In our tests on 21 metals, its reflectance near 633 nm missed the measured one by 4 percentage points in the median, but by 19 to 28 in copper, TiN and AuAl₂, and in an earlier test by 38 in VN."}, "notes": ["The spectrum is that of independent particles, without local fields or spin–orbit coupling. The free electrons' damping isn't calculated, but taken as 0.1 eV. The transitions between bands are smeared by 0.1 eV, and their lifetimes, which would smooth peaks and dips, are left out.", "A reflectance is a flat surface's at normal incidence, and the colour is that of its mirror reflection in daylight. They and ε are means over polarisations. The film is free-standing and has that mean ε, and the sunlight is AM1.5G. The sphere is far smaller than the wavelength, and a value for a range is a mean over photon energy. The dip is the lowest clear local minimum from 390 to 750 nm, and its place is only rough.", "The lowest plasmon is taken as the first energy at which ε₁ rises through zero with an ε₂ under 2, or under 5 if that zero is sharp. The strongest peak of energy loss can lie far higher. Over 8 eV ε₁ often grazes zero, so the plasmon can be many eV wide, and another zero could have counted. Its energy hasn't been tested against measurement."], "structure": {"cell": {"a": 3.842, "c": 11.465}, "sites": [["Nb", "2g", 0, 0, 0.3271], ["Rh", "1c", 0.5, 0.5, 0], ["Rh", "2e", 0, 0.5, 0.5], ["Rh", "2h", 0.5, 0.5, 0.3326], ["Rh", "4i", 0, 0.5, 0.164], ["Cu", "1a", 0, 0, 0]], "relaxed_in": "r²SCAN", "starting_structure": "a calculated one from the Alexandria database"}, "values": {"unscreened_plasma_energy_of_free_electrons_eV": 4.94, "least_unscreened_plasma_energy_over_polarisations_eV": 4.09, "polarisation_of_plasmon_and_onset": "across c", "lowest_plasmon_eV": 9.71, "interband_onset_eV": null, "reflectance_percent": {"450 nm": 66, "550 nm": 66, "633 nm": 67, "650 nm": 67}, "permittivity_at_633_nm": {"ε1": -7.2, "ε2": 39}, "dip_in_reflectance": {"wavelength_nm": 580, "reflectance_percent": 65}, "interband_ε2": {"0.5 eV": 88, "0.75 eV": 75, "1 eV": 70, "1.25 eV": 57, "1.5 eV": 49, "2 eV": 38, "3 eV": 29, "5 eV": 7.3}, "plasmonic_quality_−ε1/ε2_at_633_nm": 0.18, "colour_CIELAB": {"L*": 85, "a*": 0, "b*": 0, "C*": 0}, "sunlight_absorbed_by_an_opaque_piece_percent": 30, "daylight_through_a_10_nm_film_percent": 10, "width_of_hyperbolic_range_eV": 0.0, "absorption_of_a_small_sphere_in_water_um2_per_um3": {"400 to 700 nm": 7.6, "700 to 1350 nm": 2.7}, "mean_interband_ε2_from_800_to_2500_nm": 66}, "ground_state": {"method": "r²SCAN", "program": "dft", "energy_above_hull_meV_per_atom": 25, "magnetic_order": "none"}, "notes_on_the_results": {"notes": ["The free electrons' plasma energy is 4.94 eV (5.3 across c and 4.1 along c). The plasmon is given for light polarised across c, where the crystal conducts best. With the transitions between bands, the lowest plasmon lies at 9.71 eV, where that polarisation's ε₁ rises through zero and ε₂, with the free electrons' part, is 1.6.", "For light polarised across c, the ε₂ of the transitions between bands is already over 1 at 0.3 eV, the lowest energy that is looked at, so no onset is given. A clear window, in which it stays under 1 just above the plasmon, is looked for only where the plasmon lies under 5 eV.", "The absorption of a small sphere of it in water has no strong, clear peak between 0.5 and 5 eV, but rises to 52 μm² per μm³ by 5 eV. The sphere's plasmon needs ε₁ near −3.5 and a small ε₂.", "From 0.63 eV to 0.98 eV, ε₁ is negative for one polarisation and positive for another. But to count as hyperbolic it has to be larger in size than ε₂ in both, and no such range is 0.05 eV wide. Within that stretch it comes nearest at 0.76 eV, where ε is −21 + 75i across c and 13 + 92i along c."]}, "run_times": {"this_property": ["r²SCAN single point with independent-particle optics (12 atoms, 384 k-points, 192-point k-mesh for the optics, 210 bands, k·p interpolation between the k-points): 4.8 min on 4 vCPUs (Intel Xeon)."]}}